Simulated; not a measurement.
{"formula": "BiAlO3", "space_group": "R-3c", "property": "Bader charges", "method": {"name": "r²SCAN, with Bader's analysis of the density", "program": "our DFT code", "known_error": "In our tests on over 100 crystals, our DFT code's and VASP's mean charges of an element differed by 0.01 e in the median, and by about 0.3 e at most, in perchlorates, where our DFT code's match a calculation with all the electrons."}, "notes": ["A Bader charge is not an oxidation state: in a salt it's usually smaller, and in an alloy it also counts how the atoms share the space.", "Our own script averages the atoms' charges, and gives any maximum of the density on a bond between two like atoms of a non-metal or metalloid to those atoms.", "The values leave out spin–orbit coupling.", "The remaining notes are on the crystal's structure and ground state.", "With spin–orbit coupling a gap in r²SCAN is usually too narrow, so it needn't be nearer the real one than the gap without."], "caution": "The crystal's structure or ground state is in some doubt; see the notes after the results.", "structure": {"cell": {"a": 5.361, "c": 12.957}, "sites": [["Bi", "6a", 0, 0, 0.25], ["Al", "6b", 0, 0, 0], ["O", "18e", 0.4424, 0, 0.25]], "relaxed_in": "r²SCAN", "starting_structure": "a calculated one from the Open Quantum Materials Database"}, "values": {"mean_charges_e": {"Bi": 1.98, "Al": 2.6, "O": -1.53}, "mean_basin_volumes_Å3": {"Bi": 15.7, "Al": 3.1, "O": 11.7}}, "ground_state": {"method": "r²SCAN", "program": "our DFT code", "energy_above_hull_meV_per_atom": 83, "magnetic_order": "none"}, "notes_on_the_results": {"notes": ["The remaining notes are on the crystal's structure and ground state.", "Another structure of this formula, one built by analogy with a form of BiGaO₃, in space group Pcca, lies 37 meV per atom below the crystal.", "Another structure of this formula, a measured one (COD 4002369) in space group R3c, lies 30 meV per atom below the crystal.", "Without spin–orbit coupling, a wide gap in r²SCAN of an oxide of Bi is typically within about 10% of the measured edge of absorption."]}, "run_times": {"this_property": ["Our DFT code, r²SCAN single point with Bader charges (10 atoms, 7×7×7 k-mesh): 9 s on 4 vCPUs (AMD EPYC)."]}}